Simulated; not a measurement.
{"formula": "Ag2HPO4", "space_group": "P3_112", "property": "second-order optical susceptibility", "method": {"name": "r²SCAN perturbation theory to third order, for the electrons at low frequency with the ions held", "program": "The DFT code, with our own scripts for the figures over directions", "known_error": "In our tests on 17 crystals with gaps over 1.5 eV in r²SCAN, a main entry was typically 15% from the one measured with infrared light and at worst 3 times it, in NaNO₂, and small entries were far rougher."}, "notes": ["The response has local fields but no excitons, and keeps r²SCAN's own gap, which is about 1.8 eV on its k-mesh, though a mesh can miss the band edges.", "d is half of χ⁽²⁾, in Voigt's notation with x along a and z along c. Symmetry, and Kleinman's at low frequency, gives the entries that aren't listed, and all change sign in the inverted crystal.", "A powder's d is Kurtz and Perry's root mean square over orientations, which ignores phase matching. The largest d is a size, without its sign.", "Miller's ratio is the powder's d over the cube of the mean linear susceptibility.", "The groups that contain hydrogen are held in one orientation here. In a real crystal such groups often turn or are disordered, which can average their share of the effect away.", "A direction in square brackets is a lattice vector's.", "The remaining notes are on the crystal's structure and ground state.", "r²SCAN puts Cu's and Ag's filled d levels too high, so such a compound's gap is typically 0.8 to 1.5 eV too narrow, and can close."], "caution": "Some of these results are doubtful; see the notes after them.", "values": {"powder_d_pm_per_V": 0.92, "largest_d_with_pump_and_harmonic_polarised_alike_pm_per_V": 1.33, "light_polarised_for_that_d": "along [1 −1 0]", "d_pm_per_V": {"d22": -1.33}, "refractive_indices_for_light_polarised": {"across c": 1.868, "along c": 1.876}, "miller_ratio_pm_per_V": 0.059}, "measured": ["Measured on Ag2HPO4 (phase not stated): refractive index 1.8036 (single crystal, at 589 nm, in the basal plane, hexagonal, relative to air).", "Measured on Ag2HPO4 (phase not stated): refractive index 1.7983 (at 589 nm, along c, 298 K).", "Measured on Ag2HPO4 (phase not stated): refractive index 1.7983 (single crystal, at 589 nm, along c, hexagonal, relative to air).", "Measured on Ag2HPO4 (phase not stated): refractive index 1.8036 (at 589 nm, in the basal plane, 298 K)."], "structure": {"cell": {"a": 6.319, "c": 8.628}, "sites": [["Ag", "3a", 0.0695, 0.9305, "1/3"], ["Ag", "3a", 0.8003, 0.1997, "1/3"], ["H", "3b", 0.352, 0.648, "5/6"], ["P", "3a", 0.4923, 0.5077, "1/3"], ["O", "6c", 0.1778, 0.4687, 0.8819], ["O", "6c", 0.4065, 0.1466, 0.7466]], "relaxed_in": "r²SCAN", "starting_structure": "a measured one from the Crystallography Open Database"}, "ground_state": {"method": "r²SCAN", "program": "dft", "energy_above_hull_meV_per_atom": 4, "magnetic_order": "none"}, "notes_on_the_results": {"notes": ["A vibration at Γ is imaginary, at 644i cm⁻¹, so in r²SCAN the crystal would distort, unless zero-point motion or heat holds it. The values are for the structure as it stands."]}, "run_times": {"this_property": ["r²SCAN DFPT Raman tensors and χ⁽²⁾ with their ground state (24 atoms, 48 k-points, further k-points of its own for the field's response): 2.3 min on 16 vCPUs (AMD EPYC)."]}}